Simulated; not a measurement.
{"formula": "Mg14ZrZn", "space_group": "P-6m2", "property": "Bader charges", "method": {"name": "r²SCAN, with Bader's analysis of the density", "program": "our DFT code", "known_error": "In our tests on over 100 crystals, our DFT code's and VASP's mean charges of an element differed by 0.01 e in the median, and by about 0.3 e at most, in perchlorates, where our DFT code's match a calculation with all the electrons."}, "notes": ["Sites are numbered by element in the order of the structure's list, and are given only where an element's atoms differ by 0.05 e or more.", "A Bader charge is not an oxidation state: in a salt it's usually smaller, and in an alloy it also counts how the atoms share the space.", "Our own script averages the atoms' charges, and gives any maximum of the density on a bond between two like atoms of a non-metal or metalloid to those atoms.", "Electrons between the atoms, as in an electride, count as an atom's unless the density has a maximum there."], "caution": "The crystal's structure or ground state is in some doubt; see the notes after the results.", "structure": {"cell": {"a": 6.34, "c": 10.048}, "sites": [["Mg", "2g", 0, 0, 0.2412], ["Mg", "3j", 0.8281, 0.1719, 0], ["Mg", "3k", 0.8361, 0.1639, 0.5], ["Mg", "6n", 0.495, 0.505, 0.2555], ["Zr", "1c", "1/3", "2/3", 0], ["Zn", "1d", "1/3", "2/3", 0.5]], "relaxed_in": "r²SCAN", "starting_structure": "a calculated one from the Alexandria database"}, "values": {"mean_charges_e": {"Mg": 0.59, "Zr": -5.79, "Zn": -2.25}, "charges_of_unlike_sites_e": {"Mg1": 0.19, "Mg2": 0.85, "Mg3": 0.01, "Mg4": 0.89}, "mean_basin_volumes_Å3": {"Mg": 16.2, "Zr": 80.0, "Zn": 40.5}, "electrons_outside_the_atoms_per_formula_unit": 0.25}, "ground_state": {"method": "r²SCAN", "program": "our DFT code", "energy_above_hull_meV_per_atom": 57, "magnetic_order": "none"}, "notes_on_the_results": {"notes": ["The density has maxima away from the nuclei, whose 0.25 electrons per formula unit belong to no atom.", "The remaining notes are on the crystal's structure and ground state.", "Another structure of this formula, one from the Materials Project in space group Amm2, lies 6 meV per atom below the crystal."]}, "run_times": {"this_property": ["Our DFT code, r²SCAN single point with Bader charges (16 atoms, 847 k-points): 42 s on 16 vCPUs (AMD EPYC)."]}}